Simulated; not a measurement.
{"formula": "Sc2CuIn3", "space_group": "Pmm2", "property": "magnetic moments under pressure", "method": {"name": "r²SCAN, from cells of slightly less and more volume with the shape and atoms relaxed, at 0 K", "program": "dft", "known_error": "In our tests of r²SCAN on three strongly magnetic metals, the net moment's fall with pressure was within 12% of the measured one in two of them, but three times too small in YFe₂, and in 29 crystals whose d ln m/d ln V was 1 or more, another meta-GGA found no magnetic order in half, and typically differed by a factor of two in the rest."}, "caution": "The crystal's structure or ground state is in some doubt; see the notes after the results.", "structure": {"cell": {"a": 3.314, "b": 4.658, "c": 8.126}, "sites": [["Sc", "1a", 0, 0, 0], ["Sc", "1b", 0, 0.5, 0.4825], ["Cu", "1c", 0.5, 0, 0.3114], ["In", "1c", 0.5, 0, 0.6289], ["In", "1d", 0.5, 0.5, 0.1734], ["In", "1d", 0.5, 0.5, 0.8253]], "relaxed_in": "r²SCAN", "starting_structure": "a calculated one from the Alexandria database"}, "values": {"log_moment_slope_with_log_volume": null, "hydrostatic_bulk_modulus_GPa": 76.3}, "ground_state": {"method": "r²SCAN", "program": "dft", "energy_above_hull_meV_per_atom": 68, "magnetic_order": "ferromagnetic", "kind_of_order_is_decided_in_this_method": false}, "notes_on_the_results": {"notes": ["With 2% less and more volume (steps of 0.02 in ln V), and the shape and atoms relaxed, in the same magnetic order, the pressure changes by +1.60 and −1.46 GPa, which is a bulk modulus of 76.3 GPa. Each 1% of volume changes a by 0.47%, b by 0.26% and c by 0.27%.", "The moments are too weak for a slope, at 0.040 μB per atom. From the squeezed cell to the stretched one, the integral of the spin density's size is 0.042, 0.040 and 0.040 μB per atom.", "The remaining notes are on the crystal's structure and ground state.", "The magnetic order is undecided, since the lowest states are too close to rank with confidence. DFT often gives a metal weak moments that the real one lacks, so this one's may not be real."]}, "run_times": {"this_property": ["r²SCAN relaxation in a fixed cell, 8 runs (6 atoms, 720 k-points, spin-polarised): from 21 s (2 steps) to 43 s (3 steps) on 16 vCPUs (AMD EPYC), summing to 4.3 min."]}}